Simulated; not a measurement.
{"formula": "Pr5Si2O8(SeO3)3F", "space_group": "P-1", "property": "point defect", "of": {"defect": "Mg on Pr's site", "site": ["Pr", "2i", 0.3107, 0.9197, 0.1441]}, "method": {"name": "HSE06 supercell at one k-point, with the atoms held where r²SCAN left them after a search in PBEsol, and corrected for its size", "program": "VASP 6.6.1, with our DFT code for the band gap and the permittivities, and pydefect 0.10.1 for the correction", "known_error": "Only two deep acceptors' levels were checked, which were 0.06 and 0.13 eV deeper than measured; it binds localised holes less deeply than our study in r²SCAN, by up to 2 eV in the widest gaps."}, "notes": ["A real Pr ion may take a hole itself, and turn tetravalent, so a state or level that has holes on other atoms may not be real.", "This Mg has no valence electron left to give once the defect's charge is −1, so at +3 the further holes are on the host's atoms. Only the nearest neighbours are listed, so longer bonds may be left out.", "The remaining notes are on the crystal's structure and ground state.", "Pr is calculated as trivalent, with its 4f electrons held in the core, so their moment and levels are left out. Its PAW file is pslibrary's, regenerated with an added f projector that was set by agreement with VASP.", "Pr's filled 4f level can really lie above the anions' bands, and narrow the gap greatly.", "The gap in r²SCAN is usually too narrow, unless a real 4f level lies inside it."], "caution": "Some of these results are doubtful; see the notes after them.", "structure": {"cell": {"a": 7.059, "b": 9.865, "c": 12.927, "alpha": 70.55, "beta": 76.87, "gamma": 69.47}, "sites": [["Pr", "2i", 0.0951, 0.1365, 0.3961], ["Pr", "2i", 0.298, 0.9738, 0.7365], ["Pr", "2i", 0.2983, 0.4185, 0.6228], ["Pr", "2i", 0.3107, 0.9197, 0.1441], ["Pr", "2i", 0.3524, 0.4701, 0.2605], ["Si", "2i", 0.1183, 0.7229, 0.3832], ["Si", "2i", 0.4779, 0.7941, 0.5287], ["Se", "2i", 0.0836, 0.6273, 0.8386], ["Se", "2i", 0.0869, 0.226, 0.8924], ["Se", "2i", 0.464, 0.2932, 0.0264], ["O", "2i", 0.0214, 0.9053, 0.3448], ["O", "2i", 0.0227, 0.0852, 0.8733], ["O", "2i", 0.0296, 0.6277, 0.3326], ["O", "2i", 0.0896, 0.6615, 0.5178], ["O", "2i", 0.0944, 0.8019, 0.7617], ["O", "2i", 0.0961, 0.3772, 0.2289], ["O", "2i", 0.143, 0.1614, 0.0221], ["O", "2i", 0.2456, 0.905, 0.526], ["O", "2i", 0.293, 0.5151, 0.78], ["O", "2i", 0.3224, 0.1947, 0.8112], ["O", "2i", 0.3542, 0.6904, 0.3185], ["O", "2i", 0.3626, 0.6732, 0.0881], ["O", "2i", 0.3778, 0.1703, 0.587], ["O", "2i", 0.4284, 0.1968, 0.3692], ["O", "2i", 0.4388, 0.692, 0.8711], ["O", "2i", 0.4537, 0.8987, 0.9499], ["O", "2i", 0.4916, 0.3879, 0.4418], ["F", "2i", 0.3468, 0.0482, 0.2565]], "relaxed_in": "r²SCAN", "starting_structure": "a calculated one from the Materials Project"}, "values": {"host_band_gap_eV": 5.58, "stable_charges": null, "transition_levels": [{"charges": "+3/-1", "above_valence_band_eV": null, "below_conduction_band_eV": null}]}, "ground_state": {"method": "r²SCAN", "program": "our DFT code", "energy_above_hull_meV_per_atom": 0, "magnetic_order_without_4f_moments": "none"}, "notes_on_the_results": {"notes": ["Charges from +3 to −1 were calculated, in a supercell of 112 atoms whose images lie 9.9 Å apart. There, at one mean-value k-point, away from Γ, VASP relaxed 21 defect structures with PBEsol, and then, with r²SCAN, the best at each charge that the defect held. A relaxation stops, often at its first step in the second functional, once it is predicted to gain under 4 meV more in the first or 8 meV in the second, and that gain is counted. One that runs out of steps may have up to 50 meV left. The size correction (after Kumagai and Oba) uses a static permittivity of 10.9 to 17.3 by axis. Of three sites it is on the one that is lowest at a charge of −1, by 0.25 and 0.29 eV in PBEsol. Its other charges were started only there, and on another site its levels may differ. Of the five sites that Pr has, only three were calculated.", "VASP then ran HSE06 on three of the defect's structures and on the perfect cell, with the atoms held. Those are the states that were stable in r²SCAN or might become so, and the hybrid hasn't tested any other charge. The valence-band top is the perfect cell's highest level, moved by r²SCAN's step from its k-point to the true top, and the gap of 5.6 eV is HSE06's by our DFT code. The 4f electrons of Pr are held in the core, so any band edge, level or trapping that they would bring is left out.", "As the Fermi level rises through the gap, the defect's charge seems to go from +3 to −1. (+3/−1) isn't settled: at a charge of +2, its electron might trap itself in so polar a crystal, and no distortion that would trap it was calculated. The charge of −1 may not be stable at all, since the state at a charge of +1 may lie lower.", "Counting from the valence-band top, the study from r²SCAN's energies, in the same gap, has (+3/0) unsettled at 0.86 eV; (0/−1) at 1.39 eV. That study's energy at a charge of 0 isn't plain r²SCAN's, whose self-interaction tends to spread a carrier. The trapped hole's energy is taken from its orbital, as calculated in the same structure without that carrier.", "At a charge of −1, it has 4 O at 2.00 to 2.35 Å and 1 F at 2.01 Å, where Pr had 1 F at 2.33 Å and 8 O at 2.43 to 2.91 Å (of which 4 O are now 2.95 to 3.56 Å away), and lies 0.6 Å off the site. At a charge of +3, it has 1 F at 1.88 Å and 4 O at 2.01 to 2.34 Å, where Pr had 1 F at 2.33 Å and 8 O at 2.43 to 2.91 Å (of which 4 O are now 3.23 to 5.11 Å away), and lies 1.0 Å off the site, and one O atom has moved 2.1 Å away from the defect's site.", "At a charge of +3, HSE06 leaves a force of 1.0 eV/Å, net of any in the perfect cell, on an atom, so that state might gain up to some tenths of an eV by relaxing. With self-interaction taken out, the study in r²SCAN traps a hole 1.39 eV from the valence-band top, at a charge of 0. Methods can differ by half an eV or more on such a carrier, even on one structure.", "These further numbers aren't settled. By HSE06's own states, at +3, 0 and −1, (+3/−1) lies 1.08 eV above the valence-band top.", "HSE06 often makes so wide a gap too narrow, by a few tenths of an eV or, in the widest, by over 2 eV, so levels may lie further from one edge or both than is given, and one just inside the true gap may be missed."]}, "run_times": {"this_property": ["Our DFT code, r²SCAN single point (56 atoms, 18 k-points): 17 s on 16 vCPUs (AMD EPYC).", "Our DFT code, HSE06 single point with band energies (56 atoms, 8 k-points, bands at 5 k-points): 8.6 min on 32 vCPUs (AMD EPYC).", "Our DFT code, r²SCAN single point with band energies (56 atoms, 24 k-points, bands at 4 k-points): 16 s on 16 vCPUs (AMD EPYC).", "Our DFT code, r²SCAN DFPT Γ-point phonons, permittivity and Born charges with their ground state (56 atoms, 18 k-points, 32-point k-mesh for the field's response in a reduced basis): 3.9 h on 16 vCPUs (AMD EPYC).", "pydefect, finite-size charge corrections, 36 runs: 2 to 6 s each on 4 vCPUs (AMD EPYC), summing to 1.7 min.", "Its runs, timed or not, include those on the perfect crystal, and the semilocal search for the defect's structures."]}}